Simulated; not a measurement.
{"formula": "VCu2", "space_group": "P6/mmm", "property": "magnetic ground state among collinear orders", "method": {"name": "r²SCAN", "program": "dft", "known_error": "On metals of V to Ni other than oxides and halides in our tests, it told rightly whether a magnet has a net moment or is an antiferromagnet in 82 of 96, made strong magnets' net moments 14% too large on average, and gave moments to 13 of 22 that have no magnetic order. Its competing phases and elements may have used any of our builds. Put on one zero, their energies agreed within 0.13 meV per atom in nine of ten, but about one magnetic run in fifty ended in another state."}, "notes": ["The moments are spins alone, and a site's is that within a sphere whose radius is about 0.4 of its atom's shortest bond.", "Plain r²SCAN's moments in the antiferromagnetic metals that we tested were about right where the measured ones are large, but 1 to 2 μB too high where those are about 2 μB or less. Plain r²SCAN also gives moments, small or large, to many metals that have no magnetic order."], "caution": "Some of these results are doubtful; see the notes after them.", "values": {"magnetic_order": "antiferromagnetic", "kind_of_order_is_decided_in_this_method": true, "net_moment_μB_per_formula_unit": 0.0, "site_moments_μB": {"V": [1.21, -1.21]}, "list_of_orders": [{"order": "the ground state's order (spins opposed in all of the V–V pairs at 2.40 Å and none at 4.15 Å)", "energy_meV_per_magnetic_atom": -52}, {"order": "spins opposed in all of the V–V pairs at 2.40 Å and 2/3 at 4.15 Å (0.9 μB on V)", "energy_meV_per_magnetic_atom": -29}, {"order": "no moments", "energy_meV_per_magnetic_atom": 0}]}, "structure": {"cell": {"a": 4.16, "c": 2.432}, "sites": [["V", "1a", 0, 0, 0], ["Cu", "2d", "1/3", "2/3", 0.5]], "relaxed_in": "r²SCAN", "starting_structure": "a calculated one from the Alexandria database"}, "ground_state": {"method": "r²SCAN", "program": "dft", "energy_above_hull_meV_per_atom": 53}, "notes_on_the_results": {"notes": ["By their coarse meshes of k-points, the list's energies can be several meV off.", "Spins are opposed in all of the V–V pairs at 2.43 Å. The spins form alternating (001) layers, 2.4 Å apart. Only some starts reach its moments, and DFT often gives such a metal moments that the real one lacks, so this one's may not be real.", "This is the lowest state found from seven collinear starts. The list's distances and energies, per V, are from rougher runs with fewer k-points, on the structure relaxed from parallel spins. With the two compared states relaxed and with the full k-points, this state lies 60 meV per V below the state without moments."]}}